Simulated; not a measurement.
{"guest": "F", "face": "Al₃Sc(111)", "about": "F in place of Sc, from the face inwards. That bears on whether it gathers at the face of a growing film of Al3Sc, or is buried in it. The face was cut from the crystal with a = 4.09 Å, with Al and Sc outermost.", "method": "Plane-wave PAW DFT in VASP 6.6.1, with its usual datasets at 450 eV. rev-vdW-DF2 made the structures, from the proposals of the learned potential PET-MAD. RPBE, BEEF-vdW and r²SCAN+rVV10 are single points on those, with all lengths scaled to each one's own lattice. The face is an ideal one, in a small cell with no other defect, and energies are electronic unless they say otherwise. The slab is Al54Sc18, 12.0 Å thick with its lowest 24 atoms held, in a cell of 0.87 nm² by 25.3 Å. Its k-mesh is 2×2 shifted for structures and 4×4 shifted for energies, which are extrapolated from a Gaussian smearing of 0.2 eV, and have a dipole correction. The slab's runs have no spin, and each state was tested for a magnet from one start in rev-vdW-DF2. Against rev-vdW-DF2's, lengths are +1.1% in RPBE, +0.1% in BEEF-vdW, -0.3% in r²SCAN+rVV10. The guest is counted from HF less ½ H2, in the gas, and the atom that it replaces from solid Sc, which needn't be in equilibrium with this compound.", "search": "One Sc atom was replaced in each of 3 of its planes. At each site, PET-MAD relaxed 32 starts up to 1.5 Å off the site, and DFT the lowest one or two that stayed within 2.4 Å of it and left the other atoms on theirs. Any structure in which whole planes of the film had slid was set aside, even if lower, since these values are for the unfaulted film. The guest may be lower between the atoms, on top of the face, or where a neighbour has filled the site, none of which is sought here, and nor is any barrier.", "known_errors": ["Our check against measurements, mostly quoted ones, had only lone atoms in pure metals, with no halogen and only two on a lattice site. It added the interstitials' zero-point energies. For the deepest H's energy against the enthalpy of solution in the bulk, in 14 cases (H), rev-vdW-DF2 was off by a mean 0.11 eV (24% of their mean size), and by 21% in the changes between them, which met our mark. The first figure is 42% in RPBE, 52% in BEEF-vdW and 23% in r²SCAN+rVV10. For the face's state against the deepest, beside the enthalpy of segregation, in 15 cases (C, S, Si and H), rev-vdW-DF2 was off by a mean 0.29 eV (23% of their mean size), and by 56% in the changes between them, which missed our mark. The first figure is 25% in RPBE, 25% in BEEF-vdW and 30% in r²SCAN+rVV10. Those on a lattice site were off by 0.70 eV (50%) and 0.75 eV (79%), against measurements that we had marked beforehand as weak.", "In random samples, the differences between a case's states and tops moved by a mean 0.01 eV (1% of their mean size) and at most 0.10 eV, in 174 cases, with two more k-points each way in rev-vdW-DF2. Lone atoms' formation energies then moved by a mean 0.01 eV (1% of their mean size) and at most 0.14 eV, in 171 cases. The Bader charges' grid wasn't tested.", "Our DFT code, a second code with its own datasets, differed on the energies between states and tops by a mean 0.02 eV (1% of their mean size) and at most 0.14 eV, in 122 cases, and in r²SCAN+rVV10 by a mean 0.02 eV (1% of their mean size) and at most 0.15 eV, in 122 cases. It didn't repeat the formation energies.", "On lattice sites, a larger slab moved those differences in rev-vdW-DF2 by a mean 0.11 eV (13% of their mean size) and at most 0.53 eV, in 18 cases, and the formation energies by a mean 0.09 eV (5% of their mean size) and at most 0.59 eV, in 20 cases.", "Between the atoms, a larger slab moved those differences in rev-vdW-DF2 by a mean 0.08 eV (4% of their mean size) and at most 0.37 eV, in 9 cases, and the formation energies by a mean 0.05 eV (4% of their mean size) and at most 0.20 eV, in 9 cases.", "With three times the starts, on the same potential, 1 of 119 states and 1 of 15 tops were new or over 0.05 eV lower."], "sites": [{"site_under_the_outermost_atoms_Å": 0.2, "the_guest_lies": "beside or over the vacancy, rather than in it", "formation_energy_eV": {"rev-vdW-DF2": 0.49, "RPBE": 0.78, "BEEF-vdW": 0.53, "r²SCAN+rVV10": 0.56, "range": "0.29 eV, 49% of their mean size", "signs": "agree"}, "energy_over_that_at_4.9_Å_eV": {"rev-vdW-DF2": -1.78, "RPBE": -1.79, "BEEF-vdW": -1.95, "r²SCAN+rVV10": -1.95, "range": "0.17 eV, 9% of their mean size", "signs": "agree"}, "in_rev-vdW-DF2": {"move_off_the_site_Å": 2.22, "height_over_the_clean_face's_outermost_atoms_Å": 0.9, "nearest_neighbours_Å": {"Al": [1.89, 1.89]}, "bader_charge_e": -0.98, "largest_move_of_a_film_atom_Å": 0.18, "it_and_its_neighbours_Å": "F 0.00 0.00 0.90; Al -1.01 1.25 -0.09; Al 1.59 -0.24 -0.09"}}, {"site_under_the_outermost_atoms_Å": 2.6, "the_guest_lies": "beside or over the vacancy, rather than in it", "formation_energy_eV": {"rev-vdW-DF2": 1.78, "RPBE": 2.12, "BEEF-vdW": 1.97, "r²SCAN+rVV10": 2.01, "range": "0.34 eV, 17% of their mean size", "signs": "agree"}, "energy_over_that_at_4.9_Å_eV": {"rev-vdW-DF2": -0.49, "RPBE": -0.45, "BEEF-vdW": -0.51, "r²SCAN+rVV10": -0.5, "range": "0.06 eV, 12% of their mean size", "signs": "agree"}, "in_rev-vdW-DF2": {"move_off_the_site_Å": 1.6, "height_over_the_clean_face's_outermost_atoms_Å": -1.88, "nearest_neighbours_Å": {"Al": [1.97, 1.97, 2.04]}, "bader_charge_e": -1.07, "largest_move_of_a_film_atom_Å": 0.18, "it_and_its_neighbours_Å": "F 0.00 0.00 -1.88; Al -0.82 1.63 -2.61; Al 1.82 0.10 -2.61; Al 0.08 0.14 0.15"}}, {"site_under_the_outermost_atoms_Å": 4.9, "the_guest_lies": "beside or over the vacancy, rather than in it", "formation_energy_eV": {"rev-vdW-DF2": 2.27, "RPBE": 2.57, "BEEF-vdW": 2.48, "r²SCAN+rVV10": 2.51, "range": "0.30 eV, 12% of their mean size", "signs": "agree"}, "in_rev-vdW-DF2": {"move_off_the_site_Å": 1.6, "height_over_the_clean_face's_outermost_atoms_Å": -5.42, "nearest_neighbours_Å": {"Al": [1.95, 1.96, 1.97]}, "bader_charge_e": -1.09, "largest_move_of_a_film_atom_Å": 0.19, "it_and_its_neighbours_Å": "F 0.00 0.00 -5.42; Al 0.98 1.56 -4.79; Al 0.98 -1.58 -4.80; Al 0.06 -0.02 -7.38"}}], "run_times": ["rev-vdW-DF2 single points on a crystal at several volumes in VASP, 2 runs (2 to 4 atoms): 396 to 442 s each on 16 vCPUs (AMD EPYC).", "RPBE single points on a crystal at several volumes in VASP, 2 runs (2 to 4 atoms): 30 to 56 s each on 16 vCPUs (AMD EPYC).", "BEEF-vdW single points on a crystal at several volumes in VASP, 2 runs (2 to 4 atoms): 408 to 589 s each on 16 vCPUs (AMD EPYC).", "r²SCAN+rVV10 single points on a crystal at several volumes in VASP, 2 runs (2 to 4 atoms): 170 to 231 s each on 16 vCPUs (AMD EPYC).", "a search with the learned potential PET-MAD, 4 runs (72 atoms): 59 to 115 s each on 16 vCPUs (AMD EPYC).", "rev-vdW-DF2 relaxation of a slab in VASP, with the learned potential PET-MAD choosing the steps, 8 runs (72 atoms): 396 to 621 s each on 16 vCPUs (AMD EPYC).", "rev-vdW-DF2 single point on a slab in VASP, with Bader's charges by critic2, 7 runs (72 atoms): 439 to 1,320 s each on 16 vCPUs (AMD EPYC).", "RPBE, BEEF-vdW and r²SCAN+rVV10 single points on a slab in VASP, 4 runs (72 atoms): 2,609 to 4,094 s each on 16 vCPUs (AMD EPYC, Intel Xeon).", "rev-vdW-DF2 test for spin in VASP, 4 runs (72 atoms): 769 to 1,650 s each on 16 vCPUs (AMD EPYC, Intel Xeon).", "rev-vdW-DF2 relaxation of a molecule, and its single points in four functionals, in VASP, 2 runs (2 atoms): 132 to 278 s each on 16 vCPUs (AMD EPYC, Intel Xeon)."]}